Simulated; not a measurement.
{"formula": "V2Ni9Sn", "space_group": "P4/mmm", "property": "optical response and colour of a metal", "method": {"name": "r²SCAN", "program": "dft", "known_error": "In our tests on 21 metals, its reflectance near 633 nm missed the measured one by 4 percentage points in the median, but by 19 to 28 in copper, TiN and AuAl₂, and in an earlier test by 38 in VN."}, "notes": ["The spectrum is that of independent particles, without local fields or spin–orbit coupling. The free electrons' damping isn't calculated, but taken as 0.1 eV. The transitions between bands are smeared by 0.1 eV, and their lifetimes, which would smooth peaks and dips, are left out.", "A reflectance is a flat surface's at normal incidence, and the colour is that of its mirror reflection in daylight. They and ε are means over polarisations. The film is free-standing and has that mean ε, and the sunlight is AM1.5G. The sphere is far smaller than the wavelength, and a value for a range is a mean over photon energy.", "These are the figures of the magnetic order that is given, and can change much with that order. The plasma energy and colour can be far off if the moments are false.", "The lowest plasmon is taken as the first energy at which ε₁ rises through zero with an ε₂ under 2, or under 5 if that zero is sharp. The strongest peak of energy loss can lie far higher. Over 8 eV ε₁ often grazes zero, so the plasmon can be many eV wide, and another zero could have counted. Its energy hasn't been tested against measurement.", "The remaining notes are on the crystal's structure and ground state.", "r²SCAN can give a metal moments that are too large, or that the real one lacks, and can choose the wrong order."], "caution": "The crystal's structure or ground state is in some doubt; see the notes after the results.", "values": {"unscreened_plasma_energy_of_free_electrons_eV": 2.38, "least_unscreened_plasma_energy_over_polarisations_eV": 1.65, "polarisation_of_plasmon_and_onset": "across c", "lowest_plasmon_eV": 14.28, "interband_onset_eV": null, "reflectance_percent": {"450 nm": 66, "550 nm": 66, "633 nm": 69, "650 nm": 69}, "permittivity_at_633_nm": {"ε1": -11, "ε2": 38}, "interband_ε2": {"0.5 eV": 52, "0.75 eV": 54, "1 eV": 58, "1.25 eV": 56, "1.5 eV": 57, "2 eV": 36, "3 eV": 16, "5 eV": 6.6}, "plasmonic_quality_−ε1/ε2_at_633_nm": 0.3, "colour_CIELAB": {"L*": 85, "a*": 1, "b*": 1, "C*": 1}, "sunlight_absorbed_by_an_opaque_piece_percent": 33, "daylight_through_a_10_nm_film_percent": 13, "width_of_hyperbolic_range_eV": 0.0, "absorption_of_a_small_sphere_in_water_um2_per_um3": {"400 to 700 nm": 10, "700 to 1350 nm": 2.4}, "mean_interband_ε2_from_800_to_2500_nm": 56}, "structure": {"cell": {"a": 3.58, "c": 10.734}, "sites": [["V", "2g", 0, 0, 0.3362], ["Ni", "1c", 0.5, 0.5, 0], ["Ni", "2e", 0, 0.5, 0.5], ["Ni", "2h", 0.5, 0.5, 0.3404], ["Ni", "4i", 0, 0.5, 0.1819], ["Sn", "1a", 0, 0, 0]], "relaxed_in": "r²SCAN", "starting_structure": "a calculated one from the Alexandria database"}, "ground_state": {"method": "r²SCAN", "program": "dft", "energy_above_hull_meV_per_atom": 34, "magnetic_order": "ferromagnetic", "kind_of_order_is_decided_in_this_method": false}, "notes_on_the_results": {"notes": ["The free electrons' plasma energy is 2.38 eV (2.7 across c and 1.7 along c). The plasmon is given for light polarised across c, where the crystal conducts best. That polarisation's ε₁ first rises through zero at 0.42 eV, but with an ε₂ of 66 that is too damped to count as a plasmon. The lowest zero that is sharp, or has little loss, is the plasmon at 14.28 eV.", "Up to 8 eV, the mean ε₂ of the transitions between bands has local peaks of 60 at 0.9 eV and 7.0 at 6.3 eV. For light polarised across c, the ε₂ of the transitions between bands is already over 1 at 0.3 eV, the lowest energy that is looked at, so no onset is given. A clear window, in which it stays under 1 just above the plasmon, is looked for only where the plasmon lies under 5 eV.", "The absorption of a small sphere of it in water has no strong, clear peak between 0.5 and 5 eV, but rises to 79 μm² per μm³ by 5 eV. The sphere's plasmon needs ε₁ near −3.5 and a small ε₂.", "From 1.56 eV to 1.71 eV, ε₁ is negative for one polarisation and positive for another, and that is the widest of several such stretches. But to count as hyperbolic it has to be larger in size than ε₂ in both, and no such range is 0.05 eV wide. Within that stretch it comes nearest at 1.64 eV, where ε is −6.3 + 55i across c and 6.3 + 54i along c.", "The remaining notes are on the crystal's structure and ground state.", "The magnetic order is undecided, since the lowest states are too close to rank with confidence."]}, "run_times": {"this_property": ["r²SCAN single point with independent-particle optics (12 atoms, 800 k-points, 400-point k-mesh for the optics, 204 bands, k·p interpolation between the k-points, spin-polarised): 2.7 min on 16 vCPUs (Intel Xeon)."]}}